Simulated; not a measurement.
{"formula": "La2Ni2Zn", "space_group": "C2/c", "property": "electric field gradients and quadrupole couplings", "method": {"name": "r²SCAN", "program": "our DFT code", "known_error": "In our tests on 74 crystals, 83 quadrupole couplings of various elements lay typically 10% from the measured ones, and within 25% four times in five, though small ones can be far off."}, "notes": ["The gradients are for atoms at rest. Vzz is the tensor's principal value of largest size. A coupling is the size of eQVzz/h, for the isotope's tabulated quadrupole moment Q (Stone, IAEA, INDC(NDS)-0833, 2021).", "The gradient at Ni is less sure than the known error says. In our repeats of gradients over 0.3 × 10²¹ V/m² that passed our other checks, our DFT code's and VASP's sizes differed by over a quarter at 17 of 48 sites of Ni and 12 of 44 of Ir, against 4% of all others."], "caution": "Some of these results are doubtful; see the notes after them.", "values": {"sites": {"La": {"Vzz_1e21_V_per_m2": 10.6, "asymmetry": 0.54, "Vzz_axis": "at 61° to its shortest bond (to Ni)", "isotope": "139La", "quadrupole_coupling_size_MHz": 53.0, "highest_NQR_line_MHz": 11.0}, "Ni": {"Vzz_1e21_V_per_m2": 6.65, "asymmetry": 0.15, "isotope": "61Ni", "quadrupole_coupling_size_MHz": 26.0, "highest_NQR_line_MHz": 13.1}, "Zn": {"Vzz_1e21_V_per_m2": -3.91, "asymmetry": 0.22, "isotope": "67Zn", "quadrupole_coupling_size_MHz": 11.5, "highest_NQR_line_MHz": 3.43}}}, "structure": {"cell": {"a": 9.543, "b": 5.566, "c": 7.952, "beta": 105.48}, "sites": [["La", "8f", 0.1467, 0.1597, 0.1473], ["Ni", "8f", 0.1348, 0.3605, 0.5076], ["Zn", "4e", 0, 0.6433, 0.25]], "relaxed_in": "r²SCAN", "starting_structure": "a calculated one from the Alexandria database"}, "ground_state": {"method": "r²SCAN", "program": "our DFT code", "energy_above_hull_meV_per_atom": 0, "magnetic_order": "none"}, "notes_on_the_results": {"notes": ["At Ni and Zn, a coarser mesh of k-points may change the gradient by up to a quarter, or by 0.04 × 10²¹ V/m² where it is small."]}, "run_times": {"this_property": ["Our DFT code, r²SCAN single point with electric field gradients, 2 runs (10 atoms): 28 s (980 k-points) and 67 s (2,025 k-points) on 16 vCPUs (AMD EPYC)."]}}